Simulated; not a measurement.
{"formula": "SrPd2AlSn", "space_group": "P4/nmm", "property": "relaxed structure and formation energy", "method": {"name": "r²SCAN", "program": "dft", "known_error": "On alloys and other crystals with few anions or none in our tests, it missed measured formation enthalpies by 0.05 eV per atom and volumes by 1.5% on average. Its competing phases and elements may have used any of our builds. Put on one zero, their energies agreed within 0.13 meV per atom in nine of ten, but about one magnetic run in fifty ended in another state."}, "notes": ["A learned potential took the relaxation's first steps, and DFT finished it. No distortion of lower symmetry was looked for, except any that an order of spins or orbitals brings, so the crystal may be unstable against one.", "The values with spin–orbit coupling rest on a further run, with no atom moved. All the others leave it out.", "The hull is built from a list of measured and predicted phases of these elements, in the same method. Most of those were relaxed by a learned potential and then loosely by DFT, which in a few left the potential's cell as it was.", "In our tests the cohesive energies of 22 transition metals missed by 0.4 eV per atom on average, and a compound carries its elements' errors in proportion.", "The states at the Fermi level are averaged over about 0.1 eV.", "A label such as Pd1 counts that element's sites, in the structure's order.", "The formation energy is relative to fcc Sr (ferromagnetic in r²SCAN, unlike the real metal; the moments lower that metal by about 8 meV per Sr atom), fcc Pd (ferromagnetic in r²SCAN, unlike the real metal; the moments lower that metal by about 10 meV per Pd atom), fcc Al and grey Sn.", "Our list of phases has no other structure of this formula, so none was compared.", "r²SCAN puts grey tin, the reference for Sn, about 0.1 eV per atom too far below white tin, the metal (against the real difference in Mehl et al., arXiv:2010.07168). So a metal's formation energy can be about 0.1 eV too high for each Sn atom, as our fit to measured intermetallics also finds, with a wide scatter. That changes its energy above the hull only where elemental Sn is a competing phase."], "structure": {"origin_choice": 2, "cell": {"a": 4.531, "c": 10.577}, "sites": [["Sr", "2c", 0.25, 0.25, 0.2495], ["Pd", "2a", 0.75, 0.25, 0], ["Pd", "2c", 0.25, 0.25, 0.6103], ["Al", "2b", 0.75, 0.25, 0.5], ["Sn", "2c", 0.25, 0.25, 0.8663]], "relaxed_in": "r²SCAN", "before_relaxation": {"source": "a calculated one from the Open Quantum Materials Database", "space_group": "P4/nmm", "origin_choice": 2, "cell": {"a": 4.532, "c": 10.709}, "sites": [["Sr", "2c", 0.25, 0.25, 0.2511], ["Pd", "2a", 0.75, 0.25, 0], ["Pd", "2c", 0.25, 0.25, 0.6114], ["Al", "2b", 0.75, 0.25, 0.5], ["Sn", "2c", 0.25, 0.25, 0.8661]]}}, "values": {"formation_energy_eV_per_atom": -0.747, "energy_above_hull_meV_per_atom": 108, "cohesive_energy_eV_per_atom": 4.12, "band_gap_eV": 0.0, "states_at_fermi_level_per_eV_per_atom": 0.57, "unenhanced_sommerfeld_coefficient_mJ_per_K2_per_mol_of_atoms": 1.34, "density_g_per_cm3": 6.82, "volume_Å3_per_atom": 21.72, "magnetic_order": "none", "formation_energy_with_spin_orbit_eV_per_atom": -0.745, "band_gap_with_spin_orbit_eV": 0.0, "states_at_fermi_level_with_spin_orbit_per_eV_per_atom": 0.57, "dimensions_of_bonding": 3, "is_polar": false, "nearest_neighbours_Å": {"Pd–Al": 2.55, "Pd–Sn": 2.67, "Sr–Sn": 3.43}, "neighbours": {"Sr": "4 Sn at 3.43 Å, 8 Pd (4 at 3.48 and 4 at 3.53 Å) and 4 Al at 3.49 Å [1 more Sn at 4.05 Å]", "Pd1": "4 Sn at 2.67 Å, 4 Pd at 3.20 Å and 4 Sr at 3.48 Å", "Pd2": "4 Al at 2.55 Å, 1 Sn at 2.71 Å and 4 Sr at 3.53 Å", "Al": "4 Pd at 2.55 Å, 4 Al at 3.20 Å and 4 Sr at 3.49 Å", "Sn": "5 Pd (4 at 2.67 and 1 at 2.71 Å) and 4 Sr at 3.43 Å [1 more Sr at 4.05 Å]"}, "lowest_mixture_of_other_formulas": [{"formula": "SrPdSn", "space_group": "P2_1/c", "share_of_atoms": 0.6, "formation_energy_eV_per_atom": -0.808, "structure_is_from": "Alexandria"}, {"formula": "PdAl", "space_group": "P2_13", "share_of_atoms": 0.4, "formation_energy_eV_per_atom": -0.926, "structure_is_from": "the Materials Project"}], "energy_above_that_mixture_meV_per_atom": 108}, "notes_on_the_results": {"notes": ["No lower state came from starting with parallel or opposed spins."]}, "run_times": {"relaxation_and_ground_state": ["The learned potential PET-MAD, first guess at the structure, which DFT may not use (10 atoms): 12 s on 4 vCPUs (Intel Xeon).", "r²SCAN single point, 9 runs (10 atoms): from 15 s (144 k-points, light settings) to 45 s (144 k-points, spin-polarised, light settings) on 4 vCPUs, summing to 4.0 min.", "r²SCAN single point, 2 runs (20 atoms, 72 k-points, spin-polarised, light settings): 10 to 16 s each on 16 vCPUs (AMD EPYC).", "r²SCAN relaxation (10 atoms, 192 k-points, 5 steps): 10 s on 16 vCPUs (AMD EPYC).", "r²SCAN single point with band energies (10 atoms, 196 k-points, bands at 121 k-points): 8 s on 16 vCPUs (AMD EPYC).", "r²SCAN single point with density of states (10 atoms, 147 k-points, 1,176-point k-mesh for the density of states): 5 s on 16 vCPUs (AMD EPYC).", "r²SCAN+SOC single point with density of states (10 atoms, 147 k-points, 1,176-point k-mesh for the density of states): 35 s on 16 vCPUs (Intel Xeon).", "Together these used 39 vCPU-minutes."]}}